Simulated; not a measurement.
{"formula": "W4Co2C", "space_group": "Fd-3m", "property": "electric field gradients and quadrupole couplings", "method": {"name": "r²SCAN", "program": "dft", "known_error": "In our tests on 74 crystals, none a known magnet or with a U, 83 quadrupole couplings lay typically 10% from the measured ones, but small ones can be far off, and in four salts with nearly degenerate d orbitals Fe's Mössbauer splittings were mostly 1.6 to 3 times too large."}, "notes": ["The gradients are for atoms at rest. Vzz is the tensor's principal value of largest size. A coupling is the size of eQVzz/h, for the isotope's tabulated quadrupole moment Q (Stone, IAEA, INDC(NDS)-0833, 2021). A site's number counts its element's sites in the structure's order.", "Spin–orbit coupling is left out, which can move the gradients at and beside W. In our tests it moved some heavy elements' by next to nothing, and Bi's in Bi₂Se₃ by over half.", "We haven't compared a gradient at W1 and W2 with measurement, so the known error doesn't cover it.", "The gradients are those of the magnetic state, whose order, uneven filling of the orbitals or slight distortion can give a site a gradient or an asymmetry that the structure's symmetry forbids. Where it makes a site's atoms differ, the largest is given. An NQR line leaves out the hyperfine field of that order, which would split it.", "The remaining notes are on the crystal's structure and ground state.", "r²SCAN puts the magnetic metals Cr, Fe and Co too low in energy beside many of their compounds, so one that has been made can seem unstable, most of all where that element is among its competing phases.", "r²SCAN can give a metal moments that are too large, or that the real one lacks, and can choose the wrong order."], "caution": "Some of these results are doubtful; see the notes after them.", "structure": {"origin_choice": 2, "cell": {"a": 11.253}, "sites": [["W", "16c", 0, 0, 0], ["W", "48f", 0.4347, 0.125, 0.125], ["Co", "32e", 0.206, 0.206, 0.206], ["C", "16d", 0.5, 0.5, 0.5]], "relaxed_in": "r²SCAN", "starting_structure": "a calculated one from the Materials Project"}, "values": {"sites": {"W1": {"Vzz_1e21_V_per_m2": -2.92, "asymmetry": 0.0}, "W2": {"Vzz_1e21_V_per_m2": 12.0, "asymmetry": 0.76}, "Co": {"Vzz_1e21_V_per_m2": -0.7, "asymmetry": 0.0, "Vzz_axis": "along ⟨111⟩", "isotope": "59Co", "quadrupole_coupling_size_MHz": 7.06, "highest_NQR_line_MHz": 1.51}, "C": {"Vzz_1e21_V_per_m2": -0.11, "asymmetry": 0.0}}}, "ground_state": {"method": "r²SCAN", "program": "dft", "energy_above_hull_meV_per_atom": 50, "magnetic_order": "ferromagnetic"}, "notes_on_the_results": {"notes": ["At Co, a coarser mesh of k-points changes the gradient by 6%.", "Among the atoms of Co, Vzz lies along 4 different directions.", "By Löwdin's projections, Co's d orbitals hold 7.80 electrons, and dxy + dx²−y² − (dxz + dyz)/2 − dz² is −0.04, with z along the axis of Vzz. These counts move charge from anions to cations, so they compare only between sites with like neighbours, and to about 0.03 electron. A positive imbalance makes Vzz more positive, but uneven p orbitals, which aren't counted, often outweigh it.", "At W1, W2 and C, a coarser mesh of k-points may change the gradient by up to a quarter, or by 0.04 × 10²¹ V/m² where it is small."]}, "run_times": {"this_property": ["r²SCAN single point with electric field gradients, 2 runs (28 atoms, spin-polarised): 39 s (6×6×6 k-mesh) and 53 s (7×7×7 k-mesh) on 16 vCPUs (AMD EPYC).", "r²SCAN single point (28 atoms, 8×8×8 k-mesh, spin-polarised): 64 s on 16 vCPUs (AMD EPYC).", "Together these used 42 vCPU-minutes."]}}